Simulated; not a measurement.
{"material": "In₀.₁₈₇₅Ga₀.₈₁₂₅N/GaN on ZnO(10−10)", "family": "junctions of wurtzite nitrides and oxides", "design": {"substrate": "ZnO", "face": "10-10", "first": "In0.1875Ga0.8125N", "second": "GaN"}, "junction": "In₀.₁₈₇₅Ga₀.₈₁₂₅N/GaN on ZnO(10−10)", "substrate": "ZnO", "face": "10-10", "method": "VASP 6.6.1, with our DFT code for larger cells. Each layer is strained to the substrate's lattice and relaxed in r²SCAN+rVV10. Its band edges are HSE06's, plus the shift that spin–orbit coupling gives the valence edge in r²SCAN. In the first layer, the runs without and with the coupling were repeated with a tighter solver, and the shift is from those. A superlattice of the two, relaxed in r²SCAN, lines them up. An alloy's conduction edge is the centre of its lowest unfolded valley. For the first layer, our DFT code then relaxed the small cell and several random ones of 256 atoms in r²SCAN+rVV10, under the same strain, and calculated their levels in HSE06. The random cells' mean edges take the place of the small cell's. They are lined up with that cell by the mean potential at their atoms. The two programs' energies are matched at the small cell's highest filled and lowest empty levels, and our DFT code's unfolded weights are scaled to match VASP's in the small cell. The superlattice, the spin–orbit shift and the structures that are shown are the small cell's.", "check_against_measurements": {"summary": "Against ten measured wurtzite junctions, all with GaN or ZnO as one side, changes in the barrier for holes were worse than predicting none. That comes from ScAlN on GaN, which missed a second-hand value (Jin et al., 2020, as quoted by Lonergan et al., 2026) by 0.79 eV. Our DFT code gives the same barrier within 0.01, and the cause is unchecked. Scandium was left out of these rules after that was seen. The other nine missed by 0.07 on average, where their measured barriers average only 0.11 and none is over 0.25, so they miss the bar too. Of four barriers for electrons, two came out at about half the measured value, and one at over twice it. Larger barriers are unchecked, and the gaps weren't scored.", "properties": {"barrier for electrons": {"bar": "missed, with only four measured junctions against the six needed, which were 0.18 eV off on barriers that average 0.33", "least_change_taken_as_resolved": "0.35 eV"}, "barrier for holes": {"bar": "missed, with an error in a change of 0.25 eV, or 0.09 without one junction with scandium, where predicting no change has 0.17 and the bar is half of that", "least_change_taken_as_resolved": "0.35 eV"}}, "failed": {"barrier for holes, counting one junction with scandium, which was then left out of the family": "an error in a change of 0.25 eV, against a bar of 0.09 and 0.17 for predicting no change"}}, "limits": "The atoms are at rest and the interfaces abrupt. Each layer is taken as coherent and uniform, whether or not it could be grown so. This method's gaps are mostly too small, by up to about 0.3 eV in cubic III–V compounds, 0.5 in cubic II–VI ones and 0.9 in ZnO, so it can close a narrow gap that is really open. In the first layer, the small cell lines indium up in a chain, which tends to lift and split its top valence levels. That is why the edges are from larger cells. The splitting and the structures that are shown, the superlattice's too, have the chain, and aren't the random alloy's. The random cells' standard errors are only from the scatter between them, and their edges aren't known to have converged with their size. The check against measurements was made without the larger cells or the tighter solver, so it doesn't test those steps.", "definition": "A barrier is the step in energy that a carrier meets in passing from the first layer into the second, as the mean of the superlattice's two interfaces. For electrons it is the second layer's conduction edge less the first's, and for holes the first layer's valence edge less the second's.", "barriers_eV": {"HSE06": {"electrons": 0.427, "holes": 0.054}, "HSE06 with spin–orbit coupling": {"electrons": 0.427, "holes": 0.053}}, "alignment_as_calculated": "of type I, with both carriers in the first layer, though its smaller barrier is near enough to zero for the method's error to change the type", "first_layer": {"material": "In0.1875Ga0.8125N", "cell": "one special quasirandom structure of 32 atoms, and 6 random cells of 256 for its edges", "unstrained_a_by_Vegards_law_A": 3.25, "mean_strain_in_plane_percent": -0.97, "strain_along_growth_axis_percent": 0.72, "mean_tensile_stress_in_plane_GPa": -3.8, "mean_bond_lengths_A": {"Ga–N": 1.953, "In–N": 2.1}, "band_gap_eV": {"HSE06": 2.566, "HSE06 with spin–orbit coupling": 2.567}, "standard_errors_of_the_random_cells_mean_eV": {"valence_edge": 0.006, "conduction_edge": 0.003, "gap": 0.008}, "small_cells_HSE06_valleys_above_its_own_conduction_edge_eV": {"Γ": [0.0], "U": [2.51, 2.56, 2.51], "M": [3.33, 3.55, 3.33], "K": [3.63]}, "small_cells_r2SCAN_splitting_of_top_two_valence_bands_by_strain_and_its_low_symmetry_eV": 0.134, "small_cells_own_highest_level_above_the_valence_edge_eV": 0.081, "structure_before_relaxing": {"cell_A": [[10.428, 0.0, 0.0], [0.0, 6.456, 0.0], [0.0, -3.228, 5.662]], "symbols": ["In", "N", "Ga", "N", "Ga", "N", "Ga", "N", "In", "N", "Ga", "N", "Ga", "N", "In", "N", "Ga", "N", "Ga", "N", "Ga", "N", "Ga", "N", "Ga", "N", "Ga", "N", "Ga", "N", "Ga", "N"], "positions_A": [[1.304, 0.0, 1.887], [3.259, 0.0, 1.887], [3.91, 1.614, 0.944], [0.652, 1.614, 0.944], [1.304, -1.614, 4.719], [3.259, -1.614, 4.719], [3.91, 0.0, 3.775], [0.652, 0.0, 3.775], [1.304, 3.228, 1.887], [3.259, 3.228, 1.887], [3.91, 4.842, 0.944], [0.652, 4.842, 0.944], [1.304, 1.614, 4.719], [3.259, 1.614, 4.719], [3.91, 3.228, 3.775], [0.652, 3.228, 3.775], [6.518, 0.0, 1.887], [8.473, 0.0, 1.887], [9.124, 1.614, 0.944], [5.866, 1.614, 0.944], [6.518, -1.614, 4.719], [8.473, -1.614, 4.719], [9.124, 0.0, 3.775], [5.866, 0.0, 3.775], [6.518, 3.228, 1.887], [8.473, 3.228, 1.887], [9.124, 4.842, 0.944], [5.866, 4.842, 0.944], [6.518, 1.614, 4.719], [8.473, 1.614, 4.719], [9.124, 3.228, 3.775], [5.866, 3.228, 3.775]]}, "structure_after_relaxing": {"cell_A": [[10.428, 0.0, 0.0], [0.0, 6.456, 0.0], [0.0, -3.228, 5.669]], "symbols": ["In", "N", "Ga", "N", "Ga", "N", "Ga", "N", "In", "N", "Ga", "N", "Ga", "N", "In", "N", "Ga", "N", "Ga", "N", "Ga", "N", "Ga", "N", "Ga", "N", "Ga", "N", "Ga", "N", "Ga", "N"], "positions_A": [[1.317, 0.0, 1.895], [3.45, -0.001, 1.897], [3.977, 1.623, 0.92], [0.521, 1.598, 0.827], [1.242, -1.597, 4.747], [3.204, -1.515, 4.799], [3.924, -0.001, 3.812], [0.592, 0.001, 3.872], [1.261, 3.229, 1.876], [3.379, 3.227, 1.781], [3.977, 4.831, 0.92], [0.521, 4.859, 0.827], [1.242, 1.598, 4.746], [3.204, 1.514, 4.799], [3.922, 3.228, 3.803], [0.618, 3.229, 3.886], [6.5, -0.001, 1.898], [8.456, 0.001, 1.91], [9.044, 1.606, 0.927], [5.929, 1.615, 0.921], [6.546, -1.603, 4.719], [8.472, -1.606, 4.721], [9.084, 0.002, 3.789], [5.882, -0.001, 3.784], [6.549, 3.227, 1.879], [8.498, 3.229, 1.9], [9.044, 4.852, 0.928], [5.928, 4.839, 0.922], [6.546, 1.602, 4.719], [8.472, 1.608, 4.721], [9.084, 3.229, 3.797], [6.038, 3.227, 3.77]]}}, "second_layer": {"material": "GaN", "cell": "four atoms", "unstrained_a_by_Vegards_law_A": 3.182, "mean_strain_in_plane_percent": 1.04, "strain_along_growth_axis_percent": -0.72, "mean_tensile_stress_in_plane_GPa": 4.0, "mean_bond_lengths_A": {"Ga–N": 1.956}, "band_gap_eV": {"HSE06": 3.047, "HSE06 with spin–orbit coupling": 3.047}, "HSE06_valleys_above_conduction_edge_eV": {"Γ": [0.0], "U": [2.27, 2.16, 2.27], "M": [3.37, 2.97, 3.37], "K": [3.2]}, "r2SCAN_splitting_of_top_two_valence_bands_eV": 0.112, "structure_before_relaxing": {"cell_A": [[5.214, 0.0, 0.0], [0.0, 3.228, 0.0], [0.0, -1.614, 2.739]], "symbols": ["Ga", "N", "Ga", "N"], "positions_A": [[1.304, 0.0, 1.826], [3.259, 0.0, 1.826], [3.91, 1.614, 0.913], [0.652, 1.614, 0.913]]}, "structure_after_relaxing": {"cell_A": [[5.214, 0.0, 0.0], [0.0, 3.228, 0.0], [0.0, -1.614, 2.736]], "symbols": ["Ga", "N", "Ga", "N"], "positions_A": [[1.3, 0.0, 1.821], [3.262, 0.0, 1.812], [3.907, 1.614, 0.915], [0.655, 1.614, 0.924]]}}, "superlattice_before_relaxing": {"cell_A": [[10.428, 0.0, 0.0], [0.0, 6.456, 0.0], [0.0, 0.0, 22.283]], "symbols": ["In", "N", "Ga", "N", "Ga", "N", "Ga", "N", "In", "N", "Ga", "N", "Ga", "N", "In", "N", "Ga", "N", "Ga", "N", "Ga", "N", "Ga", "N", "Ga", "N", "Ga", "N", "Ga", "N", "Ga", "N", "In", "N", "Ga", "N", "Ga", "N", "Ga", "N", "In", "N", "Ga", "N", "Ga", "N", "In", "N", "Ga", "N", "Ga", "N", "Ga", "N", "Ga", "N", "Ga", "N", "Ga", "N", "Ga", "N", "Ga", "N", "Ga", "N", "Ga", "N", "Ga", "N", "Ga", "N", "Ga", "N", "Ga", "N", "Ga", "N", "Ga", "N", "Ga", "N", "Ga", "N", "Ga", "N", "Ga", "N", "Ga", "N", "Ga", "N", "Ga", "N", "Ga", "N", "Ga", "N", "Ga", "N", "Ga", "N", "Ga", "N", "Ga", "N", "Ga", "N", "Ga", "N", "Ga", "N", "Ga", "N", "Ga", "N", "Ga", "N", "Ga", "N", "Ga", "N", "Ga", "N", "Ga", "N", "Ga", "N"], "positions_A": [[1.317, 0.0, 1.895], [3.45, 6.455, 1.897], [3.977, 1.623, 0.92], [0.521, 1.598, 0.827], [1.242, 4.859, 4.747], [3.204, 4.941, 4.799], [3.924, 6.455, 3.812], [0.592, 0.001, 3.872], [1.261, 3.229, 1.876], [3.379, 3.227, 1.781], [3.977, 4.831, 0.92], [0.521, 4.859, 0.827], [1.242, 1.598, 4.746], [3.204, 1.514, 4.799], [3.922, 3.228, 3.803], [0.618, 3.229, 3.886], [6.5, 6.455, 1.898], [8.456, 0.001, 1.91], [9.044, 1.606, 0.927], [5.929, 1.615, 0.921], [6.546, 4.853, 4.719], [8.472, 4.85, 4.721], [9.084, 0.002, 3.789], [5.882, 6.455, 3.784], [6.549, 3.227, 1.879], [8.498, 3.229, 1.9], [9.044, 4.852, 0.928], [5.928, 4.839, 0.922], [6.546, 1.602, 4.719], [8.472, 1.608, 4.721], [9.084, 3.229, 3.797], [6.038, 3.227, 3.77], [1.317, 3.228, 7.564], [3.45, 3.227, 7.566], [3.977, 4.851, 6.59], [0.521, 4.826, 6.496], [1.242, 1.631, 10.416], [3.204, 1.713, 10.469], [3.924, 3.227, 9.482], [0.592, 3.229, 9.541], [1.261, 0.001, 7.545], [3.379, 6.455, 7.451], [3.977, 1.603, 6.589], [0.521, 1.631, 6.496], [1.242, 4.826, 10.416], [3.204, 4.742, 10.468], [3.922, 6.456, 9.472], [0.618, 0.001, 9.556], [6.5, 3.227, 7.567], [8.456, 3.229, 7.58], [9.044, 4.834, 6.596], [5.929, 4.843, 6.591], [6.546, 1.625, 10.388], [8.472, 1.622, 10.39], [9.084, 3.23, 9.458], [5.882, 3.227, 9.454], [6.549, 6.455, 7.548], [8.498, 0.001, 7.569], [9.044, 1.624, 6.597], [5.928, 1.611, 6.591], [6.546, 4.83, 10.389], [8.472, 4.836, 10.391], [9.084, 0.001, 9.467], [6.038, 6.455, 9.439], [1.3, -0.0, 13.159], [3.262, -0.0, 13.151], [3.907, 1.614, 12.254], [0.655, 1.614, 12.263], [1.3, 4.842, 15.895], [3.262, 4.842, 15.887], [3.907, -0.0, 14.99], [0.655, -0.0, 14.999], [1.3, 3.228, 18.631], [3.262, 3.228, 18.623], [3.907, 4.842, 17.726], [0.655, 4.842, 17.735], [1.3, 1.614, 21.367], [3.262, 1.614, 21.359], [3.907, 3.228, 20.462], [0.655, 3.228, 20.47], [1.3, 3.228, 13.159], [3.262, 3.228, 13.151], [3.907, 4.842, 12.254], [0.655, 4.842, 12.263], [1.3, 1.614, 15.895], [3.262, 1.614, 15.887], [3.907, 3.228, 14.99], [0.655, 3.228, 14.999], [1.3, -0.0, 18.631], [3.262, -0.0, 18.623], [3.907, 1.614, 17.726], [0.655, 1.614, 17.735], [1.3, 4.842, 21.367], [3.262, 4.842, 21.359], [3.907, -0.0, 20.462], [0.655, -0.0, 20.47], [6.514, -0.0, 13.159], [8.476, -0.0, 13.151], [9.121, 1.614, 12.254], [5.869, 1.614, 12.263], [6.514, 4.842, 15.895], [8.476, 4.842, 15.887], [9.121, -0.0, 14.99], [5.869, -0.0, 14.999], [6.514, 3.228, 18.631], [8.476, 3.228, 18.623], [9.121, 4.842, 17.726], [5.869, 4.842, 17.735], [6.514, 1.614, 21.367], [8.476, 1.614, 21.359], [9.121, 3.228, 20.462], [5.869, 3.228, 20.47], [6.514, 3.228, 13.159], [8.476, 3.228, 13.151], [9.121, 4.842, 12.254], [5.869, 4.842, 12.263], [6.514, 1.614, 15.895], [8.476, 1.614, 15.887], [9.121, 3.228, 14.99], [5.869, 3.228, 14.999], [6.514, -0.0, 18.631], [8.476, -0.0, 18.623], [9.121, 1.614, 17.726], [5.869, 1.614, 17.735], [6.514, 4.842, 21.367], [8.476, 4.842, 21.359], [9.121, -0.0, 20.462], [5.869, -0.0, 20.47]]}, "superlattice_after_relaxing": {"cell_A": [[10.428, 0.0, 0.0], [0.0, 6.456, 0.0], [0.0, 0.0, 22.283]], "symbols": ["In", "N", "Ga", "N", "Ga", "N", "Ga", "N", "In", "N", "Ga", "N", "Ga", "N", "In", "N", "Ga", "N", "Ga", "N", "Ga", "N", "Ga", "N", "Ga", "N", "Ga", "N", "Ga", "N", "Ga", "N", "In", "N", "Ga", "N", "Ga", "N", "Ga", "N", "In", "N", "Ga", "N", "Ga", "N", "In", "N", "Ga", "N", "Ga", "N", "Ga", "N", "Ga", "N", "Ga", "N", "Ga", "N", "Ga", "N", "Ga", "N", "Ga", "N", "Ga", "N", "Ga", "N", "Ga", "N", "Ga", "N", "Ga", "N", "Ga", "N", "Ga", "N", "Ga", "N", "Ga", "N", "Ga", "N", "Ga", "N", "Ga", "N", "Ga", "N", "Ga", "N", "Ga", "N", "Ga", "N", "Ga", "N", "Ga", "N", "Ga", "N", "Ga", "N", "Ga", "N", "Ga", "N", "Ga", "N", "Ga", "N", "Ga", "N", "Ga", "N", "Ga", "N", "Ga", "N", "Ga", "N", "Ga", "N", "Ga", "N"], "positions_A": [[1.314, -0.0, 1.886], [3.446, 6.456, 1.916], [3.985, 1.599, 0.917], [0.537, 1.594, 0.784], [1.256, 4.859, 4.757], [3.214, 4.935, 4.796], [3.93, 6.456, 3.82], [0.604, -0.0, 3.875], [1.257, 3.228, 1.855], [3.376, 3.228, 1.738], [3.985, 4.857, 0.917], [0.537, 4.862, 0.784], [1.256, 1.597, 4.757], [3.214, 1.521, 4.796], [3.92, 3.228, 3.773], [0.635, 3.228, 3.883], [6.514, 6.456, 1.933], [8.473, 0.0, 1.933], [9.055, 1.603, 0.946], [5.935, 1.614, 0.976], [6.551, 4.852, 4.731], [8.481, 4.847, 4.73], [9.096, 0.0, 3.805], [5.889, 6.456, 3.807], [6.562, 3.228, 1.908], [8.517, 3.228, 1.918], [9.055, 4.853, 0.946], [5.935, 4.842, 0.976], [6.551, 1.604, 4.731], [8.481, 1.609, 4.73], [9.099, 3.228, 3.809], [6.038, 3.228, 3.789], [1.318, 3.228, 7.6], [3.45, 3.228, 7.559], [3.978, 4.852, 6.589], [0.538, 4.828, 6.516], [1.255, 1.636, 10.471], [3.204, 1.726, 10.445], [3.935, 3.228, 9.464], [0.589, 3.228, 9.591], [1.265, -0.0, 7.588], [3.381, 6.456, 7.457], [3.978, 1.605, 6.589], [0.538, 1.628, 6.516], [1.255, 4.82, 10.471], [3.204, 4.73, 10.445], [3.933, 6.456, 9.481], [0.62, -0.0, 9.617], [6.509, 3.228, 7.557], [8.466, 3.228, 7.572], [9.058, 4.834, 6.599], [5.931, 4.845, 6.595], [6.548, 1.628, 10.37], [8.487, 1.623, 10.378], [9.085, 3.228, 9.446], [5.894, 3.228, 9.434], [6.557, 6.456, 7.543], [8.509, 0.0, 7.567], [9.058, 1.622, 6.599], [5.931, 1.611, 6.595], [6.548, 4.828, 10.37], [8.487, 4.834, 10.378], [9.087, 0.0, 9.462], [6.05, 6.456, 9.427], [1.293, -0.0, 13.17], [3.259, 0.0, 13.133], [3.895, 1.638, 12.256], [0.638, 1.617, 12.302], [1.292, 4.842, 15.888], [3.258, 4.846, 15.888], [3.902, 0.0, 14.981], [0.646, -0.0, 14.999], [1.294, 3.228, 18.602], [3.26, 3.228, 18.628], [3.905, 4.843, 17.727], [0.646, 4.841, 17.715], [1.288, 1.608, 21.313], [3.262, 1.6, 21.377], [3.895, 3.228, 20.477], [0.654, 3.228, 20.426], [1.292, 3.228, 13.183], [3.254, 3.228, 13.182], [3.895, 4.818, 12.256], [0.638, 4.839, 12.302], [1.292, 1.613, 15.888], [3.258, 1.611, 15.888], [3.905, 3.228, 15.004], [0.642, 3.228, 15.007], [1.294, -0.0, 18.598], [3.258, 0.0, 18.618], [3.905, 1.614, 17.727], [0.646, 1.615, 17.715], [1.288, 4.848, 21.313], [3.262, 4.856, 21.377], [3.9, 0.0, 20.457], [0.649, -0.0, 20.416], [6.501, 0.0, 13.125], [8.462, 0.0, 13.127], [9.111, 1.617, 12.233], [5.861, 1.616, 12.209], [6.508, 4.843, 15.885], [8.468, 4.843, 15.879], [9.11, 0.0, 14.974], [5.864, -0.0, 14.974], [6.507, 3.228, 18.642], [8.469, 3.228, 18.629], [9.112, 4.842, 17.723], [5.867, 4.842, 17.732], [6.511, 1.613, 21.386], [8.456, 1.613, 21.371], [9.118, 3.228, 20.473], [5.856, 3.228, 20.489], [6.504, 3.228, 13.131], [8.462, 3.228, 13.133], [9.111, 4.839, 12.233], [5.861, 4.84, 12.209], [6.508, 1.613, 15.885], [8.468, 1.613, 15.879], [9.109, 3.228, 14.979], [5.867, 3.228, 14.98], [6.509, -0.0, 18.639], [8.469, 0.0, 18.626], [9.112, 1.614, 17.723], [5.867, 1.614, 17.732], [6.511, 4.843, 21.386], [8.456, 4.843, 21.37], [9.117, 0.0, 20.469], [5.86, -0.0, 20.484]]}, "run_times": ["r²SCAN+rVV10 relaxation of the 32-atom cell in our DFT code (32 atoms): 33 s on 16 vCPUs (Intel Xeon).", "HSE06 levels of the 32-atom cell in our DFT code (32 atoms): 27 s on 16 vCPUs (AMD EPYC).", "r²SCAN+rVV10 relaxation of a random cell of 256 atoms in our DFT code, 6 runs (256 atoms): 156 to 555 s each on 32 vCPUs (AMD EPYC, Intel Xeon).", "HSE06 levels of a random cell of 256 atoms in our DFT code, 6 runs (256 atoms): 139 to 411 s each on 32 vCPUs (AMD EPYC, Intel Xeon)."]}